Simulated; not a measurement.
{"formula": "SrSbS2F", "space_group": "P4/nmm", "property": "refractive index and optical absorption", "method": {"name": "r²SCAN+rVV10 by independent particles, moved to HSE06's gap, without excitons, local fields, phonons or spin–orbit coupling", "program": "dft", "known_error": "In our tests on 54 crystals with direct gaps over 1.2 eV, it missed the refractive index measured below the gap by 3% on average, while Abbe numbers were about a quarter too high, and absorption near the edge was often only half the measured."}, "notes": ["Local fields would lower the index and the absorption most for light polarised perpendicular to its layers. In our tests on four layered semiconductors, that index less the one within the layers was 0.2 to 0.6 too high, so a large birefringence may be half the real one, and a small one many times too small or of the wrong sign. If p, d or f levels of Sb form a band edge, spin–orbit coupling mixes them, which can shrink the spread between polarisations.", "Coordinates of k are in the reciprocal axes of the conventional cell."], "caution": "Some of these results are doubtful; see the notes after them.", "values": {"refractive_index_at_long_wavelengths": 4.38, "electronic_permittivity": 21.0, "refractive_index_at_589_nm": 2.25, "refractive_index_at_589_nm_by_polarisation": {"across c": 2.01, "along c": 2.71}, "birefringence_at_long_wavelengths": 2.845, "birefringence_at_589_nm": 0.701, "abbe_number": null, "onset_of_direct_absorption_at_1_per_μm_eV": 0.47, "onset_above_band_gap_eV": 0.0, "onset_of_direct_absorption_at_10_per_μm_eV": 0.91, "direct_absorption_at_589_nm_per_μm": 60, "efficiency_of_an_ideal_solar_cell_0.5_μm_thick_by_direct_absorption_percent": 13.1}, "structure": {"origin_choice": 2, "cell": {"a": 3.967, "c": 13.76}, "sites": [["Sr", "2c", 0.25, 0.25, 0.1061], ["Sb", "2c", 0.25, 0.25, 0.6329], ["S", "2c", 0.25, 0.25, 0.3824], ["S", "2c", 0.25, 0.25, 0.8059], ["F", "2a", 0.75, 0.25, 0]], "relaxed_in": "r²SCAN+rVV10", "starting_structure": "a calculated one from the Open Quantum Materials Database"}, "ground_state": {"method": "r²SCAN+rVV10", "program": "dft", "energy_above_hull_meV_per_atom": 38, "magnetic_order": "none"}, "notes_on_the_results": {"notes": ["Every transition is moved up by 0.20 eV, which makes the least direct gap 0.47 eV, as in HSE06. That is also its band gap.", "The transition across r²SCAN+rVV10's least direct gap, at a point near k = (0.49, 0, 0.03), is allowed: its Kane energy 2|p|²/m is 2.27 eV, as a mean over polarisations (3.4 across c and 0.00 along c).", "Some polarisation reaches 1 per μm at 0.47 eV, and at 2.23 eV all of them do, a spread of 1.76 eV. By axis, it is first reached at 0.47 eV across c and 2.23 eV along c.", "Up to 7 eV, the mean ε₂, smoothed by 0.1 eV, has peaks of 23 at 1.7 eV, 9.2 at 2.8 eV and 6.8 at 5.2 eV.", "Light of 589 nm lies above the direct gap, so the index there is the real part of a complex one, which we haven't tested and which can change fast with the wavelength. The mean index doesn't rise from 656 nm to 486, where it is 3.34 and 2.45, so it has no Abbe number.", "The mean indices, the absorption, its onsets and the efficiency are from n and k averaged over the three principal polarisations, whose permittivities are the eigenvalues of the complex tensor. The electronic permittivity is the mean of those eigenvalues in the static limit, and so needn't be the mean index squared. At 589 nm the three polarisations have indices of 2.01, 2.01 and 2.71, and coefficients 4πk/λ of 89, 89 and 0.76 per μm. Where the polarisations differ much, a real film or powder can be far from their mean, depending on its grains' size and orientation. Strong transitions at lower photon energies push at least one polarisation's ε₁ near or below zero there. Local fields and those transitions' lifetimes would move and weaken that resonance, so the values at this wavelength are only rough.", "Sunlight (AM1.5G) offers 66.8 mA/cm² above the band gap of 0.47 eV, of which a film 500 nm thick on a mirror, with no reflection at its front, absorbs 66.7. With only the radiative loss of a perfect absorber with that gap, a film's efficiency would be 13.1%.", "Spin–orbit coupling, which is left out, narrows the least direct gap by 0.10 eV, and may move the onsets by as much.", "The onsets share the error of HSE06's gap. In our tests on 27 semiconductors to which it gave under 1 eV, HSE06 missed the measured gap by 0.2 eV on average.", "The remaining notes are on the crystal's structure and ground state.", "The crystal lies 38 meV per atom above another structure of this formula, one from OQMD in space group P-1.", "In r²SCAN+rVV10, a gap as narrow as this crystal's is often half the real one, or less."]}, "run_times": {"this_property": ["HSE06 single point with band energies, 4 runs (10 atoms, 98 k-points): from 23 s (bands at 3 k-points) to 35 s (bands at 17 k-points) on 16 vCPUs (AMD EPYC), summing to 1.9 min.", "r²SCAN+rVV10 single point with independent-particle optics (10 atoms, 243 k-points, 96 bands, k·p interpolation between the k-points): 43 s on 4 vCPUs (AMD EPYC).", "r²SCAN+rVV10 single point with independent-particle optics (10 atoms, 243 k-points, 1 k-point for the optics, 23 empty bands): 18 s on 4 vCPUs (AMD EPYC).", "Together these used 34 vCPU-minutes."]}}